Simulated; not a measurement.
{"formula": "Sm2CoScO6", "space_group": "P2_1/c", "property": "point defect", "of": {"defect": "Sc vacancy"}, "method": {"name": "DD-RSH-CAM supercell at one k-point, with the atoms held where r²SCAN left them after a search in PBEsol, and corrected for its size", "program": "VASP 6.6.1, with our DFT code for the band gap and the permittivities, and pydefect 0.10.1 for the correction"}, "notes": ["Charges from +1 to −3 were calculated, in a supercell of 80 atoms whose images lie 10.8 Å apart. There, at one mean-value k-point, away from Γ, VASP relaxed 33 defect structures with PBEsol, and then, with r²SCAN, the best at each charge that the defect held. A relaxation stops, often at its first step in the second functional, once it is predicted to gain under 4 meV more in the first or 8 meV in the second, and that gain is counted. One that runs out of steps may have up to 50 meV left. The size correction (after Kumagai and Oba) uses a static permittivity of 17.7 to 19.8 by axis.", "The host's Co may turn high-spin beside a defect, which wasn't sought, so lower states may have been missed.", "The remaining notes are on the crystal's structure and ground state.", "Sm is calculated as trivalent, with its 4f electrons held in the core, so their moment and levels are left out. Its PAW file is pslibrary's, regenerated with an added f projector that was set by agreement with VASP.", "Sm's empty 4f level may really lie below the conduction band, and narrow the gap.", "The gap in r²SCAN is usually too narrow, unless a real 4f level lies inside it."], "caution": "Some of these results are doubtful; see the notes after them.", "structure": {"cell": {"a": 5.378, "b": 5.567, "c": 9.348, "beta": 124.58}, "sites": [["Sm", "4e", 0.2346, 0.0569, 0.7495], ["Co", "2a", 0, 0, 0], ["Sc", "2d", 0.5, 0, 0.5], ["O", "4e", 0.143, 0.2135, 0.4504], ["O", "4e", 0.2396, 0.6965, 0.4523], ["O", "4e", 0.3322, 0.0264, 0.2398]], "relaxed_in": "r²SCAN", "starting_structure": "a calculated one from the Alexandria database"}, "values": {"stable_charges": null, "transition_levels": null}, "ground_state": {"method": "r²SCAN", "program": "our DFT code", "energy_above_hull_meV_per_atom": 9, "magnetic_order_without_4f_moments": "none"}, "notes_on_the_results": {"notes": ["VASP then ran DD-RSH-CAM on six of the defect's structures and on the perfect cell, with the atoms held. Those are the states that were stable in r²SCAN or might become so, and the hybrid hasn't tested any other charge. The valence-band top is the perfect cell's highest level, moved by r²SCAN's step from its k-point to the true top, and the gap of 6.3 eV is DD-RSH-CAM's by our DFT code. The 4f electrons of Sm are held in the core, so any band edge, level or trapping that they would bring is left out. DD-RSH-CAM's share of exact exchange falls from 100% at short range to 19% at long range, which is the inverse of the crystal's electronic permittivity, and is half way between at 0.3 Å. Where a band edge is made of d levels whose shell isn't full, DD-RSH-CAM's gap can be far too wide: by 1 to 3 eV in the monoxides from MnO to NiO (Liu et al., 2020, J. Phys.: Condens. Matter 32, 015502). In our tests it is 0.7 eV too wide in TiO₂, whose shell is empty, and in LiCoO₂, whose cobalt has no moment, it is 6.5 eV where HSE06 gives 4.2.", "Its levels in DD-RSH-CAM aren't settled, since not every run finished soundly.", "Counting from the valence-band top, the study from r²SCAN's energies, in HSE06's gap of 4.3 eV, has (0/−2) unsettled at 0.61 eV; (−2/−3) at 1.98 eV. That puts (−2/−3) 2.32 eV below HSE06's conduction-band bottom. Not all of that study's levels are settled.", "These further numbers aren't settled. By DD-RSH-CAM's own states, at +1, −1 and −3, (+1/−1) lies 0.16 eV above the valence-band top, and (−1/−3) lies 1.90 eV above the valence-band top. The energy of so spread a hole depends on the cell. At its one k-point, the perfect crystal's highest filled level lies 0.05 eV below the valence-band top, and the hole gains up to 0.34 eV by exchange with itself."], "on_the_method": {"known_error": "This sort of defect wasn't checked systematically, but donors' levels deeper than 0.1 eV were 0.4 eV from measured ones on average, and anion vacancies' 0.2 eV."}}, "run_times": {"this_property": ["Our DFT code, r²SCAN DFPT permittivity and Born charges with their ground state (20 atoms, 72 k-points, 288-point k-mesh for the field's response in a reduced basis): 4.9 min on 16 vCPUs (Intel Xeon).", "Our DFT code, RPA@r²SCAN dielectric matrix at one q-point with its ground state (20 atoms, 2 k-points, 961 empty bands, 150 eV screening cutoff): 20 s on 16 vCPUs (Intel Xeon).", "Our DFT code, DD-RSH-CAM single point (20 atoms, 54 k-points): 3.1 min on 16 vCPUs (Intel Xeon).", "Our DFT code, DD-RSH-CAM's screened stand-in single point with band energies (20 atoms, 54 k-points, bands at 3 k-points): 2.7 min on 16 vCPUs (Intel Xeon).", "Our DFT code, r²SCAN single point (20 atoms, 36 k-points): 12 s on 4 vCPUs (Intel Xeon).", "Our DFT code, HSE06 single point with band energies (20 atoms, 54 k-points, bands at 3 k-points): 1.9 min on 16 vCPUs (AMD EPYC).", "Our DFT code, r²SCAN single point with band energies (20 atoms, 90 k-points, bands at 4 k-points): 24 s on 4 vCPUs (Intel Xeon).", "Our DFT code, r²SCAN DFPT Γ-point phonons, permittivity and Born charges with their ground state (20 atoms, 72 k-points, 288-point k-mesh for the field's response in a reduced basis): 17 min on 16 vCPUs (Intel Xeon).", "pydefect, finite-size charge corrections, 43 runs: 1 to 4 s each on 4 vCPUs, summing to 1.7 min.", "Its runs, timed or not, include those on the perfect crystal, and the semilocal search for the defect's structures."]}}